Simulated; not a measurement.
{"formula": "Y2NiMnO6", "space_group": "C2/m", "property": "lattice thermal conductivity", "of": {"temperature_K": 300}, "method": {"name": "harmonic phonons by finite displacements in r²SCAN+U", "program": "Our DFT code for the forces and phonopy 4.13 for the interpolation, with our own scripts for the force constants and sums", "known_error": "In our tests of r²SCAN, 11 of 136 crystals with a measured structure had an imaginary mode, and in 7 crystals whose lowest mode was at 20i to 73i cm⁻¹, VASP's lay within 9 cm⁻¹ of it."}, "notes": ["Wavevectors q are in the reciprocal axes of the conventional cell.", "The remaining notes are on the crystal's structure and ground state.", "In our tests on oxides, the gap in r²SCAN with a U missed measured ones by 0.5 eV on average, and was about as often too wide as too narrow.", "r²SCAN+U can choose the wrong magnetic order, or give one to a crystal that really has none."], "caution": "Some of these results are doubtful; see the notes after them.", "structure": {"cell": {"a": 9.28, "b": 5.295, "c": 5.368, "beta": 124.45}, "sites": [["Y", "4i", 0.2493, 0, 0.7291], ["Ni", "2a", 0, 0, 0], ["Mn", "2d", 0, 0.5, 0.5], ["O", "4i", 0.2619, 0, 0.1553], ["O", "8j", 0.0618, 0.2545, 0.3211]], "relaxed_in": "r²SCAN+U (U = 2.4 eV on Ni and 1.7 eV on Mn)", "starting_structure": "a calculated one from the Alexandria database"}, "values": {"conductivity_W_per_m_K": null}, "ground_state": {"method": "r²SCAN+U", "program": "our DFT code", "energy_above_hull_meV_per_atom": 54, "magnetic_order": "ferromagnetic"}, "notes_on_the_results": {"notes": ["No conductivity was calculated, since the Boltzmann equation needs every phonon to be real.", "There are imaginary modes at 3 of the 6 wavevectors that were calculated. The lowest calculated mode is 140i cm⁻¹ at the zone-boundary point q = (1, 0, 0). It has 52% of its kinetic energy on O and 48% on Y, and moves the atoms mostly along b. O moves furthest. So the crystal would distort at 0 K, unless zero-point motion prevents it. Heat can make such a structure stable, which harmonic phonons can't show.", "The remaining notes are on the crystal's structure and ground state.", "The crystal lies 54 meV per atom above another structure of this formula, one from the Materials Project in space group P2_1/c."]}, "run_times": {"this_property": ["Our DFT code, r²SCAN+U single point (10 atoms, 6×6×6 k-mesh, spin-polarised): 63 s on 4 vCPUs (Intel Xeon).", "Our DFT code, r²SCAN+U single point, 84 runs (spin-polarised): from 11 s (10 atoms, 6×6×6 k-mesh) to 1.8 min (20 atoms, 108 k-points) on 16 vCPUs, summing to 54 min.", "Our DFT code, PBEsol+U single point, 2 runs (10 atoms, spin-polarised): 10 s (72 k-points) and 29 s (7×7×7 k-mesh) on 4 vCPUs (Intel Xeon).", "Our DFT code, PBEsol+U relaxation (10 atoms, 72 k-points, spin-polarised, 6 steps): 26 s on 4 vCPUs (Intel Xeon).", "Our DFT code, PBEsol+U single point with band energies (10 atoms, 7×7×7 k-mesh, bands at 156 k-points, spin-polarised): 14 s on 16 vCPUs (Intel Xeon).", "Our DFT code, PBEsol+U single point with band energies (10 atoms, 7×7×7 k-mesh, bands at 15 k-points, spin-polarised): 25 s on 4 vCPUs (Intel Xeon).", "Our DFT code, PBEsol+U DFPT permittivity and Born charges with their ground state (10 atoms, 5×5×5 k-mesh, further k-points of its own for the field's response, spin-polarised): 54 s on 16 vCPUs (Intel Xeon).", "phonopy, phonon spectrum and thermal properties from given force constants (10 atoms): 6 s on 4 vCPUs (AMD EPYC).", "phonopy, phonon density of states from given force constants (10 atoms): 3 s on 4 vCPUs (AMD EPYC).", "Together these used 15 vCPU-hours."]}}